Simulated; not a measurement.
{"formula": "FeBr2", "space_group": "P-3m1", "property": "relaxed structure and ground state", "method": {"name": "r²SCAN0", "program": "dft", "in_general": "The crystal is relaxed with density functional theory in a plane-wave PAW code, using r²SCAN0, a hybrid of r²SCAN with a quarter of exact exchange, with spin. DFT starts from a learned potential's guess (PET-MAD or PET-OMat) where that lies near the starting structure, and from the starting structure too where the guess goes far. A few collinear magnetic orders are tried wherever a moment survives, and the relaxation keeps the starting symmetry unless such an order lowers it. All this is at 0 K, for perfectly ordered crystals, without zero-point energy, spin–orbit coupling, a Hubbard U or long-range dispersion forces. Here r²SCAN relaxes each crystal first and searches its magnetic orders. r²SCAN0 then relaxes it again on a coarser k-mesh, and its energy is corrected to the usual mesh by the change that r²SCAN shows between the two. In HSE06, where we tested it, that leaves an error of about 2 meV per atom in an insulator, and up to 20 in a metal. Where both functionals give a crystal no moments and a gap of over 0.15 eV, and r²SCAN shows that the coarser mesh displaces its structure, that is corrected in the same way."}, "caution": "Some of these results are doubtful; see the notes after them.", "structure": {"cell": {"a": 3.785, "c": 6.516}, "sites": [["Fe", "1a", 0, 0, 0], ["Br", "2d", "1/3", "2/3", 0.2275]], "relaxed_in": "r²SCAN0", "starting_structure": "a measured one from the Crystallography Open Database", "before_relaxation": {"space_group": "P-3m1", "cell": {"a": 3.776, "c": 6.227}, "sites": [["Fe", "1a", 0, 0, 0], ["Br", "2d", "1/3", "2/3", 0.2381]]}}, "values": {"volume_Å3_per_atom": 26.94, "density_g_per_cm3": 4.43, "formation_energy_eV_per_atom": -1.199, "band_gap_eV": 4.32, "magnetic_order": "ferromagnetic", "net_spin_moment_μB_per_formula_unit": 4.0, "largest_atomic_spin_moment_μB": 3.69}, "measured": ["Measured at an unlisted temperature: a = 3.776 Å and c = 6.227 Å (Zeitschrift für Kristallographie - New Crystal Structures 216, 510, 2001; COD 8101148). The relaxed volume is 5.1% larger. In the measured cell, the relaxed fractional coordinates put every atom within 0.07 Å of its measured place."], "notes_on_the_results": {"notes": ["Relaxed FeBr₂: space group P-3m1, 3 atoms in the primitive cell, 26.94 Å³ per atom, 4.43 g/cm³", "Neighbours: Fe has 6 Br at 2.64 Å [FeBr₆ octahedron]. Br has 3 Fe at 2.64 Å. The shortest Fe–Fe distance is 3.78 Å.", "The strongest bonds, judged by their lengths, form layers, and the shortest contact between those is Br–Br at 4.17 Å.", "DFT ends in this structure both from the starting structure and from a learned potential's guess. Those two relaxations were in r²SCAN, from whose result r²SCAN0 went on.", "Formation energy: −1.199 eV per atom, from ferromagnetic bcc Fe (space group Im-3m) and solid Br₂ (space group Cmce).", "Magnetism: undecided, since the states that were compared may fill their orbitals differently. The results here are for the one that ends lowest, which is ferromagnetic, with a net moment of 4.00 μB per formula unit (μ₀M = 0.577 T). That doubt is from r²SCAN's search. The moments within atomic spheres, whose radii are about 0.4 of each atom's shortest bond and so grow with it, are Fe 3.69, Br 0.09 μB. r²SCAN searched the magnetic orders from 12 collinear starts, and its best with opposed spins was then relaxed in r²SCAN0 too. In r²SCAN0 that lies 1.2 meV per Fe above parallel spins.", "The d or f electrons can settle in several states. Started from orbitals that a U had ordered, they end 306 meV per atom lower than from the usual start, before r²SCAN0 moves any atom, and that state is given. The U itself isn't in the result.", "This state strains the crystal by up to 1.1%, which is averaged out in the structure above. Before that averaging, Fe has 6 Br (4 at 2.63 and 2 at 2.66 Å).", "r²SCAN0 began from r²SCAN's result, and ran on a coarser k-mesh. r²SCAN makes this crystal a metal, unlike r²SCAN0, so it can't correct the energy for that mesh, which may leave it off by a few meV per atom.", "r²SCAN had relaxed the crystal to 26.48 Å³ per atom.", "Band gap (r²SCAN0): 4.32 eV on the run's own k-mesh. The search for edges between its points didn't find this state of the orbitals again, so the gap may be smaller."], "on_the_method": {"caveats": ["The search for edges between its points didn't find this state of the orbitals again, so the gap may be smaller."]}}, "run_times": {"this_calculation": ["r²SCAN single point, 19 runs: from 4 s (3 atoms, 144 k-points, spin-polarised) to 41 s (6 atoms, 144 k-points, spin-polarised, light settings) on 4 vCPUs, summing to 4.8 min.", "r²SCAN single point, 3 runs (spin-polarised): from 13 s (12 atoms, 72 k-points, light settings) to 52 s (3 atoms, 2,592 k-points) on 16 vCPUs, summing to 83 s.", "r²SCAN relaxation, 3 runs (3 atoms, spin-polarised): from 15 s (240 k-points, 5 steps) to 2.4 min (576 k-points, 11 steps) on 4 vCPUs, summing to 3.0 min.", "r²SCAN relaxation, 7 runs (spin-polarised): from 31 s (6 atoms, 560 k-points, 2 steps) to 1.9 min (12 atoms, 72 k-points, 15 steps) on 16 vCPUs, summing to 7.5 min.", "r²SCAN0 single point, 5 runs (spin-polarised): from 30 s (3 atoms, 192 k-points) to 5.2 min (12 atoms, 48 k-points) on 16 vCPUs, summing to 16 min.", "PBEsol+U single point, 8 runs (spin-polarised): from 1 s (3 atoms, 36 k-points) to 7 s (12 atoms, 9 k-points) on 4 vCPUs, summing to 29 s.", "PBEsol+U search for the lowest filling of the orbitals, 2 runs (spin-polarised, light settings): 20 s (12 atoms, 9 k-points) and 23 s (3 atoms, 36 k-points) on 4 vCPUs (Intel Xeon).", "r²SCAN0 relaxation, 2 runs (spin-polarised): 5.4 min (3 atoms, 192 k-points, 8 steps) and 18 min (12 atoms, 48 k-points, 5 steps) on 16 vCPUs (AMD EPYC).", "r²SCAN single point with band energies, 2 runs (3 atoms, 2,592 k-points, spin-polarised): 22 s (bands at 10 k-points) and 40 s (bands at 710 k-points) on 16 vCPUs (AMD EPYC).", "r²SCAN0 single point with band energies (3 atoms, 196 k-points, bands at 10 k-points, spin-polarised): 2.3 min on 16 vCPUs (AMD EPYC).", "Together these used 14 vCPU-hours."]}}